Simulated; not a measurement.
{"formula": "Mg3AlSn2", "space_group": "Cmmm", "property": "orbital make-up of the electronic states", "method": {"name": "r²SCAN, with Löwdin's projections of the states", "program": "our DFT code", "known_error": "In our tests on 61 crystals, our DFT code and VASP agreed within 0.05 eV on a centre and 1 point on a share nine times in ten, but another choice of orbitals often changes a share by 10 to 60% of itself, and typically moves a centre by 0.1 eV, or by 0.3 for an early metal's d and 0.7 for a metal's p."}, "notes": ["Our DFT code projects the states on free atoms' orbitals, made orthogonal by Löwdin's method, and our own script averages over energy, so counts and shares are approximate.", "A shell's centre is the mean energy of the middle 80% of its filled states, over all its element's atoms, and its marks are the means around their 10% and 90% points. Its count includes its share of the bonds, so a formally empty shell has one too.", "Energies are from the Fermi level, and states are counted down to −17 eV. A shell may have gaps between its marks, so its centre is a mean and needn't be a level. Weight in a distant band can pull a mark far out, and the centre too.", "Densities of states are of both spins, and are converged to about 5%, except beside narrow peaks and in dips. Those at the Fermi level are averaged over about 0.1 eV, so beside a steep edge they take in its tail.", "The rest of the states lies in shells that aren't named, such as most elements' outer s, or in no orbital, as between the atoms. Most metals' empty p shells aren't projected on, so their neighbours' counts and shares take in part of that weight.", "These states are calculated without spin–orbit coupling, which would split Sn 5p.", "The remaining notes are on the crystal's structure and ground state.", "r²SCAN puts grey tin, the reference for Sn, about 0.1 eV per atom too far below white tin, the metal (against the real difference in Mehl et al., arXiv:2010.07168). So a metal's formation energy can be about 0.1 eV too high for each Sn atom, as our fit to measured intermetallics also finds, with a wide scatter. That changes its energy above the hull only where elemental Sn is a competing phase."], "values": {"filled_shells": {"Al 3p": {"electrons_per_atom": 2.7, "centre_eV": -3.38, "lower_mark_eV": -8.1, "upper_mark_eV": -0.7}, "Sn 5s": {"electrons_per_atom": 1.7, "centre_eV": -7.33, "lower_mark_eV": -9.7, "upper_mark_eV": -2.3}, "Sn 5p": {"electrons_per_atom": 3.4, "centre_eV": -3.13, "lower_mark_eV": -6.4, "upper_mark_eV": -0.7}}, "states_at_the_fermi_level_per_eV_per_atom": 0.36, "mean_states_per_eV_per_atom_in_ranges_from_the_fermi_level": {"−1.5 to 0 eV": 0.36, "−0.3 to 0 eV": 0.34, "0 to 0.3 eV": 0.39, "0 to 1.5 eV": 0.4}, "shares_at_the_fermi_level_percent": {"Sn 5p": 41, "Al 3p": 15, "Sn 5s": 7, "the rest": 38}, "states_at_the_fermi_level_per_eV_per_atom_of_its_element": {"Al 3p": 0.33, "Sn 5s": 0.071, "Sn 5p": 0.44}}, "structure": {"cell": {"a": 4.443, "b": 13.681, "c": 4.295}, "sites": [["Mg", "2a", 0, 0, 0], ["Mg", "4i", 0, 0.3362, 0], ["Al", "2c", 0.5, 0, 0.5], ["Sn", "4j", 0, 0.1568, 0.5]], "relaxed_in": "r²SCAN", "starting_structure": "a calculated one from the Alexandria database"}, "ground_state": {"method": "r²SCAN", "program": "our DFT code", "energy_above_hull_meV_per_atom": 147, "magnetic_order": "none"}, "notes_on_the_results": {"notes": ["Within 1.5 eV of the Fermi level the density of states, per eV and atom and averaged over about 0.1 eV, is highest (0.43) at +1.30 eV. Within 1.5 eV of the Fermi level it is lowest (0.34) at −0.15 eV."]}, "run_times": {"this_property": ["Our DFT code, r²SCAN single point with density of states (6 atoms, 648 k-points, 3,840-point k-mesh for the density of states): 17 s on 16 vCPUs (AMD EPYC)."]}}